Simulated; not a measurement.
{"material": "amorphous Al₀.₈Be₀.₂O₁.₄ on 4H-SiC", "family": "amorphous insulators on GaN and silicon carbide", "design": {"channel": "4H-SiC", "host": "Al", "guest": "Be", "share": 0.2, "nitrogen": 0}, "what": "one periodic stack of amorphous Al₀.₈Be₀.₂O₁.₄ and 4H-SiC(0001), with two interfaces", "formula": "Al40Be10C120H24O82Si120", "method": "Quenched from the melt with the learned potential PET-MAD, and partly relaxed in r²SCAN with the channel's inner planes held. The barriers use this stack's line-up, HSE06 edges for the channel, and dielectric-dependent PBE0 edges for the vibrating glass. The channel is two mirrored halves, whose backs are capped with hydrogen and face each other across a gap.", "check_against_measurements": {"summary": "Barriers for holes were compared with 18 photoemission values from three groups, mostly of simple oxides on GaN. A change of insulator within one group's values was 0.63 eV off, against 1.03 eV for predicting no change, but among the metal oxides alone it was hardly better than predicting no change. Barriers for electrons failed the same check (1.6 eV off, no better than no change), and oxynitrides, the interface's own dipole and the other properties are unchecked.", "properties": {"barrier for holes": {"bar": "missed, with an error in a change of 0.63 eV, where 0.5 was allowed and predicting no change gives 1.03", "least_change_taken_as_resolved": "0.65 eV"}}, "failed": {"barrier for electrons": "an error in a change of 1.63 eV, against a bar of 0.50 and 1.60 for predicting no change"}}, "known_limit": "Against 12 measured cases on GaN and SiC, ten of this method's conduction edges were within about 0.8 eV, as often high as low. MgO's was about 3 eV too low, and that of an oxide of Al and Ti 1.5 eV too high. So a change in the barrier for electrons between insulators was no better than predicting none.", "caveats": ["By our own rule, a cell is partly crystallised if its cations' strongest Bragg peak is over half a perfect crystal's. Glassy ones have 0.15 to 0.4 of it, and some lie between.", "The hybrid's gaps of these glasses can miss those of real films by about 2 eV either way. Silica's is 9.9 eV against a measured 8.9 (Afanas'ev and Stesmans, 2000), and MgO's barriers on GaN are 2.3 eV for holes and 0.1 for electrons, against a measured 1.2 and 2.8 (Supardan and colleagues, 2019)."], "against_photoemission": "This very pair wasn't compared. In the check's Al₂O₃ on 4H-SiC, the insulator's conduction edge over the channel's valence edge is 0.82 eV below one group's measured value, and the barrier for holes is 0.71 eV above one group's measured value. This design may miss by another amount.", "quench_ps": 13.8, "partly_crystallised": false, "strongest_bragg_peak_of_the_cations": 0.199, "barriers_ev": {"electrons": 1.339, "holes": 2.856}, "r2scan_gap_at_one_k_point_ev": 3.069, "largest_force_left_ev_angstrom": 0.062, "structure_from_learned_potential": {"lattice_angstrom": [[9.228, 5.328, 0.0], [-9.228, 5.328, 0.0], [0.0, 0.0, 44.571]], "sites_fractional": [["Si", 0.0067, 0.5036, 0.6134], ["Si", 0.1661, 0.8341, 0.6145], ["Si", 0.0045, 0.0061, 0.6154], ["Si", 0.1691, 0.3372, 0.616], ["Si", 0.3341, 0.6683, 0.6157], ["Si", 0.3348, 0.168, 0.6135], ["Si", 0.5054, 0.4972, 0.6159], ["Si", 0.677, 0.8374, 0.6177], ["Si", 0.4998, 0.0002, 0.6146], ["Si", 0.6676, 0.332, 0.6139], ["Si", 0.8348, 0.6671, 0.6143], ["Si", 0.8368, 0.1704, 0.616], ["C", 0.1707, 0.6696, 0.5997], ["C", 0.3341, 0.9997, 0.6006], ["C", 0.1681, 0.1709, 0.601], ["C", 0.337, 0.5018, 0.6025], ["C", 0.5049, 0.8342, 0.603], ["C", 0.5026, 0.3325, 0.5996], ["C", 0.6688, 0.6685, 0.6016], ["C", 0.8373, 0.0039, 0.6017], ["C", 0.6681, 0.1656, 0.6012], ["C", 0.836, 0.4998, 0.6008], ["C", 0.0005, 0.8373, 0.6009], ["C", 0.003, 0.3353, 0.6011], ["Si", 0.1675, 0.6672, 0.558], ["Si", 0.3334, 0.9997, 0.5582], ["Si", 0.1664, 0.1675, 0.5584], ["Si", 0.3338, 0.5002, 0.5591], ["Si", 0.501, 0.8332, 0.5592], ["Si", 0.5005, 0.3333, 0.558], ["Si", 0.6668, 0.6673, 0.5589], ["Si", 0.8339, 0.0004, 0.5589], ["Si", 0.6667, 0.1662, 0.5584], ["Si", 0.8336, 0.4999, 0.5582], ["Si", 0.9998, 0.8344, 0.5584], ["Si", 0.0006, 0.3334, 0.5585], ["C", 0.1667, 0.5, 0.5444], ["C", 0.3333, 0.8333, 0.5444], ["C", 0.1667, 1.0, 0.5444], ["C", 0.3333, 0.3333, 0.5444], ["C", 0.5, 0.6667, 0.5444], ["C", 0.5, 0.1667, 0.5444], ["C", 0.6667, 0.5, 0.5444], ["C", 0.8333, 0.8333, 0.5444], ["C", 0.6667, 1.0, 0.5444], ["C", 0.8333, 0.3333, 0.5444], ["C", 0.0, 0.6667, 0.5444], ["C", 0.0, 0.1667, 0.5444], ["Si", 0.1667, 0.5, 0.5019], ["Si", 0.3333, 0.8333, 0.5019], ["Si", 0.1667, 1.0, 0.5019], ["Si", 0.3333, 0.3333, 0.5019], ["Si", 0.5, 0.6667, 0.5019], ["Si", 0.5, 0.1667, 0.5019], ["Si", 0.6667, 0.5, 0.5019], ["Si", 0.8333, 0.8333, 0.5019], ["Si", 0.6667, 1.0, 0.5019], ["Si", 0.8333, 0.3333, 0.5019], ["Si", 0.0, 0.6667, 0.5019], ["Si", 0.0, 0.1667, 0.5019], ["C", 0.1667, 0.6667, 0.4877], ["C", 0.3333, 0.0, 0.4877], ["C", 0.1667, 0.1667, 0.4877], ["C", 0.3333, 0.5, 0.4877], ["C", 0.5, 0.8333, 0.4877], ["C", 0.5, 0.3333, 0.4877], ["C", 0.6667, 0.6667, 0.4877], ["C", 0.8333, 0.0, 0.4877], ["C", 0.6667, 0.1667, 0.4877], ["C", 0.8333, 0.5, 0.4877], ["C", 0.0, 0.8333, 0.4877], ["C", 0.0, 0.3333, 0.4877], ["Si", 0.1667, 0.6667, 0.4454], ["Si", 0.3333, 0.0, 0.4454], ["Si", 0.1667, 0.1667, 0.4454], ["Si", 0.3333, 0.5, 0.4454], ["Si", 0.5, 0.8333, 0.4454], ["Si", 0.5, 0.3333, 0.4454], ["Si", 0.6667, 0.6667, 0.4454], ["Si", 0.8333, 0.0, 0.4454], ["Si", 0.6667, 0.1667, 0.4454], ["Si", 0.8333, 0.5, 0.4454], ["Si", 0.0, 0.8333, 0.4454], ["Si", 0.0, 0.3333, 0.4454], ["C", 1.0, 0.5, 0.4314], ["C", 0.1667, 0.8333, 0.4314], ["C", 0.0, 0.0, 0.4314], ["C", 0.1667, 0.3333, 0.4314], ["C", 0.3333, 0.6667, 0.4314], ["C", 0.3333, 0.1667, 0.4314], ["C", 0.5, 0.5, 0.4314], ["C", 0.6667, 0.8333, 0.4314], ["C", 0.5, 1.0, 0.4314], ["C", 0.6667, 0.3333, 0.4314], ["C", 0.8333, 0.6667, 0.4314], ["C", 0.8333, 0.1667, 0.4314], ["Si", 1.0, 0.5, 0.3889], ["Si", 0.1667, 0.8333, 0.3889], ["Si", 0.0, 0.0, 0.3889], ["Si", 0.1667, 0.3333, 0.3889], ["Si", 0.3333, 0.6667, 0.3889], ["Si", 0.3333, 0.1667, 0.3889], ["Si", 0.5, 0.5, 0.3889], ["Si", 0.6667, 0.8333, 0.3889], ["Si", 0.5, 1.0, 0.3889], ["Si", 0.6667, 0.3333, 0.3889], ["Si", 0.8333, 0.6667, 0.3889], ["Si", 0.8333, 0.1667, 0.3889], ["C", 0.1667, 0.6667, 0.3747], ["C", 0.3333, 0.0, 0.3747], ["C", 0.1667, 0.1667, 0.3747], ["C", 0.3333, 0.5, 0.3747], ["C", 0.5, 0.8333, 0.3747], ["C", 0.5, 0.3333, 0.3747], ["C", 0.6667, 0.6667, 0.3747], ["C", 0.8333, 0.0, 0.3747], ["C", 0.6667, 0.1667, 0.3747], ["C", 0.8333, 0.5, 0.3747], ["C", 0.0, 0.8333, 0.3747], ["C", 0.0, 0.3333, 0.3747], ["H", 0.1667, 0.6667, 0.3507], ["H", 0.3333, 0.0, 0.3507], ["H", 0.1667, 0.1667, 0.3507], ["H", 0.3333, 0.5, 0.3507], ["H", 0.5, 0.8333, 0.3507], ["H", 0.5, 0.3333, 0.3507], ["H", 0.6667, 0.6667, 0.3507], ["H", 0.8333, 0.0, 0.3507], ["H", 0.6667, 0.1667, 0.3507], ["H", 0.8333, 0.5, 0.3507], ["H", 0.0, 0.8333, 0.3507], ["H", 0.0, 0.3333, 0.3507], ["Si", 0.0014, 0.5003, 0.9988], ["Si", 0.163, 0.8417, 0.9992], ["Si", 0.9893, 0.9984, 0.0011], ["Si", 0.1672, 0.3352, 0.9996], ["Si", 0.3363, 0.6713, 0.9984], ["Si", 0.3311, 0.1691, 0.0029], ["Si", 0.4988, 0.4981, 0.999], ["Si", 0.6618, 0.8401, 1.0], ["Si", 0.4917, 1.0, 0.9989], ["Si", 0.6718, 0.3371, 0.9997], ["Si", 0.8312, 0.6662, 0.9995], ["Si", 0.8311, 0.1671, 0.0017], ["C", 0.1668, 0.6714, 0.0115], ["C", 0.3303, 0.0018, 0.0148], ["C", 0.1613, 0.1664, 0.0142], ["C", 0.3339, 0.5019, 0.0132], ["C", 0.4966, 0.8369, 0.0144], ["C", 0.5023, 0.3358, 0.0142], ["C", 0.6633, 0.669, 0.0123], ["C", 0.8284, 0.0008, 0.0155], ["C", 0.6623, 0.166, 0.0135], ["C", 0.8364, 0.5029, 0.0142], ["C", 0.9954, 0.834, 0.014], ["C", 0.0008, 0.3347, 0.0141], ["Si", 0.1666, 0.6676, 0.0554], ["Si", 0.333, 0.9998, 0.0568], ["Si", 0.1652, 0.1666, 0.0567], ["Si", 0.3338, 0.5007, 0.0561], ["Si", 0.4994, 0.8341, 0.0564], ["Si", 0.5011, 0.3343, 0.0566], ["Si", 0.6656, 0.6669, 0.0559], ["Si", 0.8323, 0.9999, 0.0572], ["Si", 0.6654, 0.1662, 0.0563], ["Si", 0.8343, 0.5006, 0.0563], ["Si", 0.9993, 0.833, 0.0565], ["Si", 0.0004, 0.3338, 0.0565], ["C", 0.1667, 0.5, 0.0705], ["C", 0.3333, 0.8333, 0.0705], ["C", 0.1667, 1.0, 0.0705], ["C", 0.3333, 0.3333, 0.0705], ["C", 0.5, 0.6667, 0.0705], ["C", 0.5, 0.1667, 0.0705], ["C", 0.6667, 0.5, 0.0705], ["C", 0.8333, 0.8333, 0.0705], ["C", 0.6667, 1.0, 0.0705], ["C", 0.8333, 0.3333, 0.0705], ["C", 0.0, 0.6667, 0.0705], ["C", 0.0, 0.1667, 0.0705], ["Si", 0.1667, 0.5, 0.113], ["Si", 0.3333, 0.8333, 0.113], ["Si", 0.1667, 1.0, 0.113], ["Si", 0.3333, 0.3333, 0.113], ["Si", 0.5, 0.6667, 0.113], ["Si", 0.5, 0.1667, 0.113], ["Si", 0.6667, 0.5, 0.113], ["Si", 0.8333, 0.8333, 0.113], ["Si", 0.6667, 1.0, 0.113], ["Si", 0.8333, 0.3333, 0.113], ["Si", 0.0, 0.6667, 0.113], ["Si", 0.0, 0.1667, 0.113], ["C", 0.1667, 0.6667, 0.1271], ["C", 0.3333, 0.0, 0.1271], ["C", 0.1667, 0.1667, 0.1271], ["C", 0.3333, 0.5, 0.1271], ["C", 0.5, 0.8333, 0.1271], ["C", 0.5, 0.3333, 0.1271], ["C", 0.6667, 0.6667, 0.1271], ["C", 0.8333, 0.0, 0.1271], ["C", 0.6667, 0.1667, 0.1271], ["C", 0.8333, 0.5, 0.1271], ["C", 0.0, 0.8333, 0.1271], ["C", 0.0, 0.3333, 0.1271], ["Si", 0.1667, 0.6667, 0.1695], ["Si", 0.3333, 0.0, 0.1695], ["Si", 0.1667, 0.1667, 0.1695], ["Si", 0.3333, 0.5, 0.1695], ["Si", 0.5, 0.8333, 0.1695], ["Si", 0.5, 0.3333, 0.1695], ["Si", 0.6667, 0.6667, 0.1695], ["Si", 0.8333, 0.0, 0.1695], ["Si", 0.6667, 0.1667, 0.1695], ["Si", 0.8333, 0.5, 0.1695], ["Si", 0.0, 0.8333, 0.1695], ["Si", 0.0, 0.3333, 0.1695], ["C", 1.0, 0.5, 0.1835], ["C", 0.1667, 0.8333, 0.1835], ["C", 0.0, 0.0, 0.1835], ["C", 0.1667, 0.3333, 0.1835], ["C", 0.3333, 0.6667, 0.1835], ["C", 0.3333, 0.1667, 0.1835], ["C", 0.5, 0.5, 0.1835], ["C", 0.6667, 0.8333, 0.1835], ["C", 0.5, 1.0, 0.1835], ["C", 0.6667, 0.3333, 0.1835], ["C", 0.8333, 0.6667, 0.1835], ["C", 0.8333, 0.1667, 0.1835], ["Si", 1.0, 0.5, 0.226], ["Si", 0.1667, 0.8333, 0.226], ["Si", 0.0, 0.0, 0.226], ["Si", 0.1667, 0.3333, 0.226], ["Si", 0.3333, 0.6667, 0.226], ["Si", 0.3333, 0.1667, 0.226], ["Si", 0.5, 0.5, 0.226], ["Si", 0.6667, 0.8333, 0.226], ["Si", 0.5, 1.0, 0.226], ["Si", 0.6667, 0.3333, 0.226], ["Si", 0.8333, 0.6667, 0.226], ["Si", 0.8333, 0.1667, 0.226], ["C", 0.1667, 0.6667, 0.2401], ["C", 0.3333, 0.0, 0.2401], ["C", 0.1667, 0.1667, 0.2401], ["C", 0.3333, 0.5, 0.2401], ["C", 0.5, 0.8333, 0.2401], ["C", 0.5, 0.3333, 0.2401], ["C", 0.6667, 0.6667, 0.2401], ["C", 0.8333, 0.0, 0.2401], ["C", 0.6667, 0.1667, 0.2401], ["C", 0.8333, 0.5, 0.2401], ["C", 0.0, 0.8333, 0.2401], ["C", 0.0, 0.3333, 0.2401], ["H", 0.1667, 0.6667, 0.2641], ["H", 0.3333, 0.0, 0.2641], ["H", 0.1667, 0.1667, 0.2641], ["H", 0.3333, 0.5, 0.2641], ["H", 0.5, 0.8333, 0.2641], ["H", 0.5, 0.3333, 0.2641], ["H", 0.6667, 0.6667, 0.2641], ["H", 0.8333, 0.0, 0.2641], ["H", 0.6667, 0.1667, 0.2641], ["H", 0.8333, 0.5, 0.2641], ["H", 0.0, 0.8333, 0.2641], ["H", 0.0, 0.3333, 0.2641], ["O", 0.2929, 0.5442, 0.7076], ["O", 0.6792, 0.6963, 0.9146], ["Be", 0.0591, 0.9416, 0.9473], ["Al", 0.629, 0.1457, 0.7417], ["Be", 0.0317, 0.8358, 0.8267], ["O", 0.0603, 0.6911, 0.7039], ["O", 0.461, 0.4421, 0.7524], ["O", 0.5564, 0.9753, 0.7671], ["Al", 0.3163, 0.7791, 0.8205], ["O", 0.8147, 0.1969, 0.7548], ["O", 0.6568, 0.4659, 0.9064], ["O", 0.8008, 0.0145, 0.914], ["Al", 0.6671, 0.8433, 0.9009], ["O", 0.8312, 0.1623, 0.9647], ["Al", 0.118, 0.0985, 0.839], ["O", 0.2396, 0.203, 0.8684], ["O", 0.2523, 0.7676, 0.7486], ["Be", 0.9549, 0.523, 0.7179], ["Be", 0.0081, 0.2042, 0.7961], ["O", 0.4129, 0.2094, 0.9165], ["O", 0.7865, 0.4121, 0.8082], ["O", 0.4763, 0.5309, 0.8593], ["O", 0.9749, 0.4898, 0.8515], ["O", 0.4482, 0.8472, 0.7015], ["O", 0.2893, 0.4353, 0.7907], ["Al", 0.1379, 0.5626, 0.8697], ["O", 0.1673, 0.4218, 0.8574], ["Al", 0.6246, 0.4402, 0.6774], ["O", 0.0019, 0.4747, 0.9621], ["O", 0.89, 0.8205, 0.705], ["O", 0.5221, 0.3749, 0.8016], ["Al", 0.8705, 0.0716, 0.7458], ["O", 0.6992, 0.3489, 0.9636], ["O", 0.1942, 0.6064, 0.9079], ["O", 0.3226, 0.6727, 0.6531], ["O", 0.2845, 0.2878, 0.7028], ["O", 0.49, 0.9965, 0.6526], ["O", 0.9735, 0.532, 0.7548], ["Al", 0.6739, 0.5653, 0.9396], ["Al", 0.5848, 0.8312, 0.7796], ["O", 0.3134, 0.9423, 0.9036], ["Al", 0.5865, 0.2795, 0.8981], ["O", 0.3237, 0.1638, 0.6494], ["O", 0.4563, 0.6865, 0.7561], ["Al", 0.8285, 0.1795, 0.8972], ["O", 0.6453, 0.7058, 0.8011], ["Be", 0.4165, 0.8326, 0.6696], ["O", 0.0097, 0.1692, 0.8289], ["Al", 0.3425, 0.2967, 0.786], ["O", 0.8879, 0.076, 0.7054], ["Al", 0.2286, 0.0433, 0.8868], ["Be", 0.8181, 0.012, 0.9497], ["O", 0.823, 0.6596, 0.9631], ["Al", 0.1609, 0.4874, 0.6759], ["O", 0.0005, 0.3494, 0.7984], ["Al", 0.119, 0.0313, 0.7769], ["O", 0.9719, 0.9107, 0.8048], ["O", 0.4897, 0.7979, 0.8174], ["Al", 0.6278, 0.4477, 0.7683], ["Al", 0.3252, 0.0311, 0.9402], ["O", 0.5199, 0.4796, 0.6512], ["O", 0.2913, 0.406, 0.9128], ["Al", 0.6357, 0.3789, 0.8318], ["O", 0.5529, 0.2577, 0.8601], ["Al", 0.3416, 0.3137, 0.9402], ["Be", 0.4935, 0.8349, 0.9491], ["Al", 0.0737, 0.856, 0.7166], ["O", 0.1468, 0.8174, 0.6505], ["Al", 0.1928, 0.1594, 0.6735], ["O", 0.4602, 0.9808, 0.9616], ["O", 0.661, 0.32, 0.6512], ["Al", 0.7653, 0.6424, 0.718], ["Al", 0.974, 0.315, 0.8412], ["O", 0.3601, 0.686, 0.9623], ["Al", 0.8363, 0.3206, 0.9447], ["O", 0.6851, 0.1616, 0.7026], ["O", 0.7485, 0.5582, 0.8481], ["O", 0.7078, 0.8524, 0.6542], ["O", 0.0267, 0.5202, 0.6508], ["Be", 0.1677, 0.4724, 0.7964], ["Al", 0.3749, 0.9395, 0.7641], ["O", 0.6772, 0.3238, 0.7559], ["O", 0.7631, 0.8974, 0.762], ["Al", 0.8176, 0.7849, 0.783], ["O", 0.1656, 0.3412, 0.6539], ["O", 0.2893, 0.9022, 0.7993], ["Al", 0.5612, 0.697, 0.8357], ["O", 0.997, 0.6925, 0.8115], ["O", 0.2791, 0.7417, 0.8592], ["O", 0.0153, 0.0264, 0.6541], ["O", 0.9573, 0.9848, 0.9643], ["O", 0.6591, 0.8729, 0.9634], ["O", 0.1889, 0.025, 0.701], ["Al", 0.998, 0.6616, 0.6666], ["Al", 0.5635, 0.1599, 0.6755], ["Al", 0.3021, 0.39, 0.8733], ["O", 0.0688, 0.8615, 0.7564], ["O", 0.3275, 0.172, 0.9663], ["O", 0.2779, 0.1656, 0.7566], ["O", 0.1605, 0.8827, 0.963], ["Al", 0.3475, 0.166, 0.7206], ["O", 0.4354, 0.0744, 0.7367], ["Al", 0.8639, 0.2229, 0.6903], ["O", 0.1896, 0.3441, 0.9625], ["Al", 0.6624, 0.5983, 0.8785], ["Be", 0.8929, 0.5492, 0.8307], ["O", 0.7629, 0.6304, 0.7581], ["Al", 0.3561, 0.7142, 0.7268], ["Al", 0.4062, 0.4653, 0.713], ["O", 0.9973, 0.4017, 0.7006], ["O", 0.9763, 0.3243, 0.9173], ["O", 0.8002, 0.5115, 0.701], ["O", 0.5019, 0.4748, 0.9609], ["Al", 0.099, 0.6971, 0.7765], ["O", 0.107, 0.9372, 0.8551], ["O", 0.1958, 0.6238, 0.8], ["Al", 0.8566, 0.9324, 0.6788], ["O", 0.5001, 0.8295, 0.9124], ["O", 0.84, 0.1782, 0.6523], ["O", 0.8219, 0.1916, 0.8599], ["Al", 0.3317, 0.7906, 0.898], ["O", 0.5065, 0.2646, 0.6963], ["Be", 0.4129, 0.5408, 0.7699], ["Al", 0.1535, 0.4468, 0.9319], ["O", 0.7071, 0.2286, 0.9142], ["O", 0.5909, 0.5615, 0.7032], ["O", 0.1455, 0.0275, 0.9213], ["O", 0.6834, 0.7879, 0.8643], ["O", 0.8425, 0.6555, 0.6508], ["O", 0.0238, 0.1302, 0.768], ["Al", 0.8553, 0.3673, 0.7748], ["O", 0.229, 0.1439, 0.8081]]}, "structure_after_r2scan": {"lattice_angstrom": [[9.228, 5.328, 0.0], [-9.228, 5.328, 0.0], [0.0, 0.0, 44.571]], "sites_fractional": [["Si", 0.0062, 0.5011, 0.6132], ["Si", 0.1662, 0.8323, 0.6144], ["Si", 0.0038, 0.0035, 0.6151], ["Si", 0.1688, 0.3347, 0.6158], ["Si", 0.3338, 0.6664, 0.6156], ["Si", 0.3343, 0.1659, 0.6135], ["Si", 0.5054, 0.4952, 0.6159], ["Si", 0.6767, 0.835, 0.6174], ["Si", 0.4993, 0.998, 0.6146], ["Si", 0.6667, 0.3295, 0.6138], ["Si", 0.8347, 0.6649, 0.6144], ["Si", 0.8362, 0.1682, 0.6159], ["C", 0.1703, 0.6677, 0.5996], ["C", 0.3341, 0.9981, 0.6005], ["C", 0.1677, 0.1686, 0.6008], ["C", 0.337, 0.5, 0.6025], ["C", 0.5048, 0.8325, 0.6029], ["C", 0.502, 0.3306, 0.5996], ["C", 0.6686, 0.6664, 0.6016], ["C", 0.837, 0.0021, 0.6016], ["C", 0.6677, 0.1637, 0.6011], ["C", 0.8355, 0.4975, 0.6008], ["C", 0.0003, 0.8353, 0.6008], ["C", 0.0026, 0.3332, 0.601], ["Si", 0.1676, 0.667, 0.558], ["Si", 0.3334, 0.9994, 0.5583], ["Si", 0.1663, 0.1672, 0.5584], ["Si", 0.3339, 0.4999, 0.5592], ["Si", 0.501, 0.8329, 0.5592], ["Si", 0.5003, 0.3329, 0.558], ["Si", 0.6669, 0.6669, 0.559], ["Si", 0.8339, 0.0002, 0.5589], ["Si", 0.6666, 0.1659, 0.5585], ["Si", 0.8335, 0.4994, 0.5583], ["Si", 0.9997, 0.8341, 0.5585], ["Si", 0.0005, 0.3331, 0.5585], ["C", 0.1667, 0.5, 0.5444], ["C", 0.3333, 0.8333, 0.5444], ["C", 0.1667, 1.0, 0.5444], ["C", 0.3333, 0.3333, 0.5444], ["C", 0.5, 0.6667, 0.5444], ["C", 0.5, 0.1667, 0.5444], ["C", 0.6667, 0.5, 0.5444], ["C", 0.8333, 0.8333, 0.5444], ["C", 0.6667, 1.0, 0.5444], ["C", 0.8333, 0.3333, 0.5444], ["C", 0.0, 0.6667, 0.5444], ["C", 0.0, 0.1667, 0.5444], ["Si", 0.1667, 0.5, 0.5019], ["Si", 0.3333, 0.8333, 0.5019], ["Si", 0.1667, 1.0, 0.5019], ["Si", 0.3333, 0.3333, 0.5019], ["Si", 0.5, 0.6667, 0.5019], ["Si", 0.5, 0.1667, 0.5019], ["Si", 0.6667, 0.5, 0.5019], ["Si", 0.8333, 0.8333, 0.5019], ["Si", 0.6667, 1.0, 0.5019], ["Si", 0.8333, 0.3333, 0.5019], ["Si", 0.0, 0.6667, 0.5019], ["Si", 0.0, 0.1667, 0.5019], ["C", 0.1667, 0.6667, 0.4877], ["C", 0.3333, 0.0, 0.4877], ["C", 0.1667, 0.1667, 0.4877], ["C", 0.3333, 0.5, 0.4877], ["C", 0.5, 0.8333, 0.4877], ["C", 0.5, 0.3333, 0.4877], ["C", 0.6667, 0.6667, 0.4877], ["C", 0.8333, 0.0, 0.4877], ["C", 0.6667, 0.1667, 0.4877], ["C", 0.8333, 0.5, 0.4877], ["C", 0.0, 0.8333, 0.4877], ["C", 0.0, 0.3333, 0.4877], ["Si", 0.1667, 0.6667, 0.4454], ["Si", 0.3333, 0.0, 0.4454], ["Si", 0.1667, 0.1667, 0.4454], ["Si", 0.3333, 0.5, 0.4454], ["Si", 0.5, 0.8333, 0.4454], ["Si", 0.5, 0.3333, 0.4454], ["Si", 0.6667, 0.6667, 0.4454], ["Si", 0.8333, 0.0, 0.4454], ["Si", 0.6667, 0.1667, 0.4454], ["Si", 0.8333, 0.5, 0.4454], ["Si", 0.0, 0.8333, 0.4454], ["Si", 0.0, 0.3333, 0.4454], ["C", 1.0, 0.5, 0.4314], ["C", 0.1667, 0.8333, 0.4314], ["C", 0.0, 0.0, 0.4314], ["C", 0.1667, 0.3333, 0.4314], ["C", 0.3333, 0.6667, 0.4314], ["C", 0.3333, 0.1667, 0.4314], ["C", 0.5, 0.5, 0.4314], ["C", 0.6667, 0.8333, 0.4314], ["C", 0.5, 1.0, 0.4314], ["C", 0.6667, 0.3333, 0.4314], ["C", 0.8333, 0.6667, 0.4314], ["C", 0.8333, 0.1667, 0.4314], ["Si", 1.0, 0.5, 0.3889], ["Si", 0.1667, 0.8333, 0.3889], ["Si", 0.0, 0.0, 0.3889], ["Si", 0.1667, 0.3333, 0.3889], ["Si", 0.3333, 0.6667, 0.3889], ["Si", 0.3333, 0.1667, 0.3889], ["Si", 0.5, 0.5, 0.3889], ["Si", 0.6667, 0.8333, 0.3889], ["Si", 0.5, 1.0, 0.3889], ["Si", 0.6667, 0.3333, 0.3889], ["Si", 0.8333, 0.6667, 0.3889], ["Si", 0.8333, 0.1667, 0.3889], ["C", 0.1667, 0.6667, 0.3747], ["C", 0.3333, 0.0, 0.3747], ["C", 0.1667, 0.1667, 0.3747], ["C", 0.3333, 0.5, 0.3747], ["C", 0.5, 0.8333, 0.3747], ["C", 0.5, 0.3333, 0.3747], ["C", 0.6667, 0.6667, 0.3747], ["C", 0.8333, 0.0, 0.3747], ["C", 0.6667, 0.1667, 0.3747], ["C", 0.8333, 0.5, 0.3747], ["C", 0.0, 0.8333, 0.3747], ["C", 0.0, 0.3333, 0.3747], ["H", 0.1667, 0.6667, 0.3507], ["H", 0.3333, 0.0, 0.3507], ["H", 0.1667, 0.1667, 0.3507], ["H", 0.3333, 0.5, 0.3507], ["H", 0.5, 0.8333, 0.3507], ["H", 0.5, 0.3333, 0.3507], ["H", 0.6667, 0.6667, 0.3507], ["H", 0.8333, 0.0, 0.3507], ["H", 0.6667, 0.1667, 0.3507], ["H", 0.8333, 0.5, 0.3507], ["H", 0.0, 0.8333, 0.3507], ["H", 0.0, 0.3333, 0.3507], ["Si", 0.9996, 0.4982, 0.9987], ["Si", 0.1622, 0.8394, 0.9992], ["Si", 0.9894, 0.9971, 0.0011], ["Si", 0.1666, 0.3338, 0.9996], ["Si", 0.3358, 0.6699, 0.9984], ["Si", 0.3296, 0.1666, 0.0028], ["Si", 0.4981, 0.4962, 0.999], ["Si", 0.6613, 0.8377, 0.0001], ["Si", 0.4913, 0.9984, 0.9989], ["Si", 0.6708, 0.3352, 0.9996], ["Si", 0.8305, 0.6645, 0.9994], ["Si", 0.8302, 0.1651, 0.0016], ["C", 0.1659, 0.6695, 0.0114], ["C", 0.3297, 0.0002, 0.0148], ["C", 0.1609, 0.1653, 0.0142], ["C", 0.3334, 0.5006, 0.0131], ["C", 0.4964, 0.8355, 0.0144], ["C", 0.501, 0.3336, 0.014], ["C", 0.6627, 0.6673, 0.0123], ["C", 0.8281, 0.9993, 0.0154], ["C", 0.6618, 0.1645, 0.0135], ["C", 0.835, 0.5014, 0.0142], ["C", 0.9947, 0.8323, 0.014], ["C", 0.9998, 0.3329, 0.0141], ["Si", 0.1664, 0.6673, 0.0554], ["Si", 0.3329, 0.9996, 0.0567], ["Si", 0.165, 0.1663, 0.0566], ["Si", 0.3338, 0.5004, 0.0559], ["Si", 0.4993, 0.8339, 0.0564], ["Si", 0.5009, 0.3338, 0.0564], ["Si", 0.6654, 0.6665, 0.0558], ["Si", 0.8322, 0.9997, 0.0571], ["Si", 0.6652, 0.1658, 0.0562], ["Si", 0.8342, 0.5004, 0.0562], ["Si", 0.9991, 0.8327, 0.0564], ["Si", 0.0003, 0.3334, 0.0564], ["C", 0.1667, 0.5, 0.0705], ["C", 0.3333, 0.8333, 0.0705], ["C", 0.1667, 1.0, 0.0705], ["C", 0.3333, 0.3333, 0.0705], ["C", 0.5, 0.6667, 0.0705], ["C", 0.5, 0.1667, 0.0705], ["C", 0.6667, 0.5, 0.0705], ["C", 0.8333, 0.8333, 0.0705], ["C", 0.6667, 1.0, 0.0705], ["C", 0.8333, 0.3333, 0.0705], ["C", 0.0, 0.6667, 0.0705], ["C", 0.0, 0.1667, 0.0705], ["Si", 0.1667, 0.5, 0.113], ["Si", 0.3333, 0.8333, 0.113], ["Si", 0.1667, 1.0, 0.113], ["Si", 0.3333, 0.3333, 0.113], ["Si", 0.5, 0.6667, 0.113], ["Si", 0.5, 0.1667, 0.113], ["Si", 0.6667, 0.5, 0.113], ["Si", 0.8333, 0.8333, 0.113], ["Si", 0.6667, 1.0, 0.113], ["Si", 0.8333, 0.3333, 0.113], ["Si", 0.0, 0.6667, 0.113], ["Si", 0.0, 0.1667, 0.113], ["C", 0.1667, 0.6667, 0.1271], ["C", 0.3333, 0.0, 0.1271], ["C", 0.1667, 0.1667, 0.1271], ["C", 0.3333, 0.5, 0.1271], ["C", 0.5, 0.8333, 0.1271], ["C", 0.5, 0.3333, 0.1271], ["C", 0.6667, 0.6667, 0.1271], ["C", 0.8333, 0.0, 0.1271], ["C", 0.6667, 0.1667, 0.1271], ["C", 0.8333, 0.5, 0.1271], ["C", 0.0, 0.8333, 0.1271], ["C", 0.0, 0.3333, 0.1271], ["Si", 0.1667, 0.6667, 0.1695], ["Si", 0.3333, 0.0, 0.1695], ["Si", 0.1667, 0.1667, 0.1695], ["Si", 0.3333, 0.5, 0.1695], ["Si", 0.5, 0.8333, 0.1695], ["Si", 0.5, 0.3333, 0.1695], ["Si", 0.6667, 0.6667, 0.1695], ["Si", 0.8333, 0.0, 0.1695], ["Si", 0.6667, 0.1667, 0.1695], ["Si", 0.8333, 0.5, 0.1695], ["Si", 0.0, 0.8333, 0.1695], ["Si", 0.0, 0.3333, 0.1695], ["C", 1.0, 0.5, 0.1835], ["C", 0.1667, 0.8333, 0.1835], ["C", 0.0, 0.0, 0.1835], ["C", 0.1667, 0.3333, 0.1835], ["C", 0.3333, 0.6667, 0.1835], ["C", 0.3333, 0.1667, 0.1835], ["C", 0.5, 0.5, 0.1835], ["C", 0.6667, 0.8333, 0.1835], ["C", 0.5, 1.0, 0.1835], ["C", 0.6667, 0.3333, 0.1835], ["C", 0.8333, 0.6667, 0.1835], ["C", 0.8333, 0.1667, 0.1835], ["Si", 1.0, 0.5, 0.226], ["Si", 0.1667, 0.8333, 0.226], ["Si", 0.0, 0.0, 0.226], ["Si", 0.1667, 0.3333, 0.226], ["Si", 0.3333, 0.6667, 0.226], ["Si", 0.3333, 0.1667, 0.226], ["Si", 0.5, 0.5, 0.226], ["Si", 0.6667, 0.8333, 0.226], ["Si", 0.5, 1.0, 0.226], ["Si", 0.6667, 0.3333, 0.226], ["Si", 0.8333, 0.6667, 0.226], ["Si", 0.8333, 0.1667, 0.226], ["C", 0.1667, 0.6667, 0.2401], ["C", 0.3333, 0.0, 0.2401], ["C", 0.1667, 0.1667, 0.2401], ["C", 0.3333, 0.5, 0.2401], ["C", 0.5, 0.8333, 0.2401], ["C", 0.5, 0.3333, 0.2401], ["C", 0.6667, 0.6667, 0.2401], ["C", 0.8333, 0.0, 0.2401], ["C", 0.6667, 0.1667, 0.2401], ["C", 0.8333, 0.5, 0.2401], ["C", 0.0, 0.8333, 0.2401], ["C", 0.0, 0.3333, 0.2401], ["H", 0.1667, 0.6667, 0.2641], ["H", 0.3333, 0.0, 0.2641], ["H", 0.1667, 0.1667, 0.2641], ["H", 0.3333, 0.5, 0.2641], ["H", 0.5, 0.8333, 0.2641], ["H", 0.5, 0.3333, 0.2641], ["H", 0.6667, 0.6667, 0.2641], ["H", 0.8333, 0.0, 0.2641], ["H", 0.6667, 0.1667, 0.2641], ["H", 0.8333, 0.5, 0.2641], ["H", 0.0, 0.8333, 0.2641], ["H", 0.0, 0.3333, 0.2641], ["O", 0.2901, 0.5362, 0.707], ["O", 0.6817, 0.6898, 0.9143], ["Be", 0.0577, 0.9366, 0.9474], ["Al", 0.6258, 0.1353, 0.7417], ["Be", 0.0254, 0.8213, 0.8263], ["O", 0.0572, 0.6835, 0.7036], ["O", 0.4584, 0.4314, 0.7522], ["O", 0.5526, 0.9648, 0.7669], ["Al", 0.3128, 0.7687, 0.8204], ["O", 0.8119, 0.1859, 0.7548], ["O", 0.6533, 0.4574, 0.9063], ["O", 0.8003, 0.0076, 0.9139], ["Al", 0.6675, 0.8358, 0.9008], ["O", 0.8297, 0.1585, 0.9645], ["Al", 0.114, 0.0856, 0.8387], ["O", 0.2369, 0.1893, 0.8681], ["O", 0.2503, 0.757, 0.7482], ["Be", 0.9512, 0.5136, 0.7176], ["Be", 0.0056, 0.1929, 0.7956], ["O", 0.4138, 0.2017, 0.917], ["O", 0.7853, 0.3991, 0.8085], ["O", 0.4743, 0.5195, 0.859], ["O", 0.9748, 0.4786, 0.8515], ["O", 0.4512, 0.8392, 0.7015], ["O", 0.2874, 0.4234, 0.7907], ["Al", 0.1376, 0.5513, 0.8697], ["O", 0.1664, 0.41, 0.8573], ["Al", 0.6217, 0.4336, 0.6775], ["O", 0.997, 0.4708, 0.9621], ["O", 0.8879, 0.8131, 0.7049], ["O", 0.5205, 0.3637, 0.8015], ["Al", 0.8664, 0.06, 0.7455], ["O", 0.6977, 0.3456, 0.9634], ["O", 0.1951, 0.5962, 0.9078], ["O", 0.3235, 0.6701, 0.6529], ["O", 0.2818, 0.28, 0.7028], ["O", 0.4904, 0.9921, 0.6526], ["O", 0.9708, 0.5208, 0.7546], ["Al", 0.6743, 0.5586, 0.9395], ["Al", 0.5802, 0.8201, 0.7795], ["O", 0.3092, 0.9317, 0.9036], ["Al", 0.5846, 0.271, 0.898], ["O", 0.3223, 0.1597, 0.6493], ["O", 0.4527, 0.6748, 0.7559], ["Al", 0.8284, 0.1733, 0.8974], ["O", 0.6412, 0.6941, 0.801], ["Be", 0.4202, 0.8273, 0.6695], ["O", 0.0068, 0.1571, 0.8284], ["Al", 0.3401, 0.2846, 0.786], ["O", 0.8842, 0.0668, 0.7052], ["Al", 0.2204, 0.0272, 0.8864], ["Be", 0.8165, 0.0075, 0.9498], ["O", 0.822, 0.6563, 0.963], ["Al", 0.1579, 0.4802, 0.6756], ["O", 0.9993, 0.3387, 0.7982], ["Al", 0.1161, 0.0197, 0.7766], ["O", 0.9675, 0.8973, 0.8043], ["O", 0.485, 0.7852, 0.8169], ["Al", 0.6245, 0.4368, 0.768], ["Al", 0.3246, 0.0244, 0.9403], ["O", 0.5212, 0.477, 0.6512], ["O", 0.2903, 0.3944, 0.9124], ["Al", 0.6345, 0.3683, 0.8318], ["O", 0.5521, 0.2468, 0.8601], ["Al", 0.3445, 0.3084, 0.9402], ["Be", 0.4944, 0.8309, 0.9492], ["Al", 0.0721, 0.8486, 0.7163], ["O", 0.1477, 0.8151, 0.6503], ["Al", 0.191, 0.1528, 0.6733], ["O", 0.4594, 0.9782, 0.9616], ["O", 0.6583, 0.3147, 0.6512], ["Al", 0.7631, 0.6347, 0.7179], ["Al", 0.9732, 0.3038, 0.8411], ["O", 0.3609, 0.6844, 0.9623], ["Al", 0.8352, 0.3166, 0.9448], ["O", 0.683, 0.1545, 0.7025], ["O", 0.7475, 0.5474, 0.8482], ["O", 0.7072, 0.8478, 0.6539], ["O", 0.0276, 0.5172, 0.6506], ["Be", 0.1665, 0.4614, 0.7965], ["Al", 0.371, 0.9294, 0.7637], ["O", 0.6742, 0.3127, 0.7561], ["O", 0.7581, 0.8859, 0.7617], ["Al", 0.8122, 0.7739, 0.7827], ["O", 0.1649, 0.3369, 0.6536], ["O", 0.2847, 0.8898, 0.7988], ["Al", 0.5577, 0.6865, 0.8355], ["O", 0.9946, 0.6791, 0.8112], ["O", 0.2778, 0.731, 0.8593], ["O", 0.0139, 0.0217, 0.6539], ["O", 0.9573, 0.9823, 0.9642], ["O", 0.6584, 0.8698, 0.9634], ["O", 0.1865, 0.0174, 0.7006], ["Al", 0.0005, 0.6594, 0.666], ["Al", 0.5629, 0.1548, 0.6755], ["Al", 0.3009, 0.3769, 0.873], ["O", 0.0684, 0.8528, 0.7559], ["O", 0.3234, 0.166, 0.9661], ["O", 0.2749, 0.1556, 0.7564], ["O", 0.1596, 0.8789, 0.963], ["Al", 0.3451, 0.1578, 0.7204], ["O", 0.4322, 0.0645, 0.7363], ["Al", 0.8613, 0.2149, 0.6901], ["O", 0.1893, 0.3417, 0.9625], ["Al", 0.6614, 0.5897, 0.8782], ["Be", 0.8923, 0.5366, 0.8306], ["O", 0.7603, 0.6199, 0.7579], ["Al", 0.3556, 0.7056, 0.7265], ["Al", 0.4034, 0.4577, 0.7129], ["O", 0.9946, 0.3938, 0.7003], ["O", 0.9759, 0.3177, 0.9173], ["O", 0.7954, 0.5024, 0.7012], ["O", 0.5018, 0.4713, 0.9607], ["Al", 0.0973, 0.6847, 0.7762], ["O", 0.1001, 0.9231, 0.8548], ["O", 0.1947, 0.613, 0.7997], ["Al", 0.855, 0.9247, 0.6785], ["O", 0.5003, 0.8227, 0.9123], ["O", 0.8385, 0.1745, 0.6521], ["O", 0.8217, 0.182, 0.8601], ["Al", 0.3305, 0.7813, 0.8981], ["O", 0.5043, 0.2578, 0.6964], ["Be", 0.4115, 0.5299, 0.77], ["Al", 0.1538, 0.4368, 0.9314], ["O", 0.7077, 0.2239, 0.914], ["O", 0.5882, 0.5549, 0.7034], ["O", 0.1402, 0.0175, 0.9206], ["O", 0.6797, 0.7775, 0.8641], ["O", 0.8447, 0.6536, 0.6508], ["O", 0.0197, 0.1174, 0.7677], ["Al", 0.8523, 0.356, 0.7747], ["O", 0.2254, 0.1315, 0.8079]]}, "definitions": "The barrier for holes is the channel's valence edge less the insulator's, and that for electrons is the insulator's conduction edge less the channel's. By our own rule, the glass's valence edge passes over one filled level for every 20 anions, which in oxides usually puts it 0.2 to 0.7 eV under the highest, and with nitrogen can put it further. Its conduction edge passes over up to as many empty levels that are spread over fewer than ten atoms.", "run_times": ["r²SCAN and HSE06 on the channel's crystal (8 atoms): 8 s on 16 vCPUs (Intel Xeon).", "melt, quench and vibrations of the glass with PET-MAD, 6 runs (132 atoms): 2,837 to 5,105 s each on 4 vCPUs (AMD EPYC).", "r²SCAN relaxation of the glass in the DFT code, 6 runs (132 atoms): 118 to 275 s each on 16 vCPUs (AMD EPYC).", "levels of the glass in the DFT code, once with HSE06 and twice with dielectric-dependent PBE0, 6 runs (132 atoms): 145 to 341 s each on 16 vCPUs (AMD EPYC, Intel Xeon).", "melt and quench of the insulator on the channel with PET-MAD, 10 runs (300 atoms): 827 to 1,998 s each on 16 vCPUs (AMD EPYC, Intel Xeon).", "r²SCAN relaxation of the stack in the DFT code, 10 runs (396 atoms): 160 to 632 s each on 16 vCPUs (Intel Xeon)."]}